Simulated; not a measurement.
{"formula": "MgZrZn3", "space_group": "Cmcm", "property": "surface energy and work function", "of": {"face": "(0 2 1)", "termination": "Zn (out of ZrZn), with Zr (out of ZrZn) at 0.82 Å and Zn at 1.61 Å beneath it as cut"}, "method": {"name": "r²SCAN on a slab", "program": "dft", "known_error": "In our r²SCAN tests, work functions were 0.2 eV too low on average and up to 0.7 (37 faces of 16 crystals), and five elements' mean surface energies within 21% of measurement; compounds' are untested."}, "notes": ["The surface stress is rough: in our test on one face of a metal, it went from 0.8 to 1.9 N/m with the mesh and the thickness.", "The cut isn't flat, but goes round some atoms.", "The cut breaks 18.9 Zr–Zn (2.94 to 2.96 Å), 14.2 Mg–Zn (2.84 to 2.88 Å), 7.1 Zn–Zn (2.48 to 2.50 Å) and 4.7 Mg–Mg (3.22 Å) bonds per nm², for the two new faces together.", "The slab is bare and stoichiometric. A learned potential (PET-OMat) chose its cut and starting positions, from which r²SCAN relaxed it. A reconstruction may have been missed, and no other thickness was tried."], "structure": {"cell": {"a": 3.186, "b": 25.165, "c": 4.319}, "sites": [["Mg", "4c", 0, 0.2145, 0.25], ["Zr", "4c", 0, 0.9279, 0.25], ["Zn", "4c", 0, 0.3275, 0.25], ["Zn", "4c", 0, 0.5244, 0.25], ["Zn", "4c", 0, 0.6221, 0.25]], "relaxed_in": "r²SCAN", "starting_structure": "a calculated one from the Alexandria database", "slab": {"atoms": 30, "thickness_A": 12.3, "surface_cell": {"a": 3.19, "b": 13.4, "gamma": 96.8}}}, "values": {"surface_energy_J_per_m2": 1.55, "work_function_eV": 4.37, "tensile_surface_stress_averaged_over_directions_N_per_m": 1.3, "outer_atoms_move_out_from_slab_middle_A": {"Zn": 0.12}}, "ground_state": {"method": "r²SCAN", "program": "dft", "energy_above_hull_meV_per_atom": 44, "magnetic_order": "none"}, "notes_on_the_results": {"notes": ["Another cut of this face gives 1.54 J/m²."]}, "run_times": {"this_property": ["The learned potential PET-OMat, first guess at the structure, which DFT may not use (10 atoms): 8 s on 4 vCPUs (AMD EPYC).", "The learned potential PET-OMat, screening and relaxations of candidate slabs, 3 runs (at most 112 atoms): from 38 s (1 face) to 5.3 min (14 faces) on 16 vCPUs (AMD EPYC), summing to 7.2 min.", "r²SCAN relaxation in a fixed cell, 4 runs (cell with vacuum): from 13 s (10 atoms, 108 k-points, 4 steps) to 86 s (30 atoms, 36 k-points, 5 steps) on 16 vCPUs (Intel Xeon), summing to 3.6 min.", "r²SCAN single point (10 atoms, 221 k-points, cell with vacuum): 37 s on 4 vCPUs (Intel Xeon).", "r²SCAN single point, 6 runs: from 22 s (10 atoms, 1,360 k-points) to 2.3 min (30 atoms, 85 k-points, cell with vacuum) on 16 vCPUs (Intel Xeon), summing to 6.0 min.", "Together these used 4.5 vCPU-hours.", "These runs were for 4 cuts of its faces together."]}}